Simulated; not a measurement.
{"formula": "MnZrF6", "space_group": "R-3", "property": "electric field gradients and quadrupole couplings", "method": {"name": "r²SCAN+U (U = 1.7 eV on Mn)", "program": "dft", "known_error": "In our tests on 74 crystals, none a known magnet or with a U, 83 quadrupole couplings lay typically 10% from the measured ones, but small ones can be far off, and in four salts with nearly degenerate d orbitals Fe's Mössbauer splittings were mostly 1.6 to 3 times too large."}, "notes": ["The gradients are for atoms at rest. Vzz is the tensor's principal value of largest size. A coupling is the size of eQVzz/h, for the isotope's tabulated quadrupole moment Q (Stone, IAEA, INDC(NDS)-0833, 2021).", "The gradients are those of the magnetic state, whose order, uneven filling of the orbitals or slight distortion can give a site a gradient or an asymmetry that the structure's symmetry forbids. Where it makes a site's atoms differ, the largest is given. An NQR line leaves out the hyperfine field of that order, which would split it.", "The remaining notes are on the crystal's structure and ground state.", "In our tests on five chlorides and bromides, the gap in r²SCAN with a U was up to 1.5 eV too narrow. We have tested no fluoride, whose gap may be several eV too narrow.", "r²SCAN+U can choose the wrong magnetic order, or give one to a crystal that really has none."], "values": {"sites": {"Mn": {"Vzz_1e21_V_per_m2": -0.155, "asymmetry": 0.0, "Vzz_axis": "along c", "isotope": "55Mn", "quadrupole_coupling_size_MHz": 1.24, "highest_NQR_line_MHz": 0.372}, "Zr": {"Vzz_1e21_V_per_m2": -0.27, "asymmetry": 0.0, "isotope": "91Zr", "quadrupole_coupling_size_MHz": 1.13, "highest_NQR_line_MHz": 0.339}, "F": {"Vzz_1e21_V_per_m2": 5.81, "asymmetry": 0.08}}}, "structure": {"cell": {"a": 5.638, "c": 14.336}, "sites": [["Mn", "3a", 0, 0, 0], ["Zr", "3b", 0, 0, 0.5], ["F", "18f", 0.0079, 0.4287, 0.2479]], "relaxed_in": "r²SCAN+U (U = 1.7 eV on Mn)", "starting_structure": "a guess, made by putting other elements into another crystal's structure, and relaxing or resizing it with learned potentials"}, "ground_state": {"method": "r²SCAN+U", "program": "dft", "energy_above_hull_meV_per_atom": 16, "magnetic_order": "antiferromagnetic"}, "notes_on_the_results": {"notes": ["By Löwdin's projections, Mn's d orbitals hold 5.16 electrons, and dxy + dx²−y² − (dxz + dyz)/2 − dz² is 0.00, with z along the axis of Vzz. These counts move charge from anions to cations, so they compare only between sites with like neighbours, and to about 0.03 electron. A positive imbalance makes Vzz more positive, but uneven p orbitals, which aren't counted, often outweigh it.", "The remaining notes are on the crystal's structure and ground state.", "The crystal lies 16 meV per atom above another structure of this formula, one from our own calculations in space group C2/m."]}, "run_times": {"this_property": ["r²SCAN+U single point with electric field gradients (16 atoms, 196 k-points, spin-polarised): 21 s on 16 vCPUs (AMD EPYC).", "r²SCAN+U single point (16 atoms, 196 k-points, spin-polarised): 21 s on 16 vCPUs (AMD EPYC).", "Together these used 11 vCPU-minutes."]}}